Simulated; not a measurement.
{"property": "formation energy and charge levels of a defect in a 2D semiconductor or insulator", "host": "monolayer antimonene (buckled honeycomb)", "formula": "Sb", "defect": "Bi on a site of Sb", "symbol": "Bi_Sb", "series": ["Atoms on a site of Sb, in monolayer antimonene, with what is put in changing", "Monolayers with Bi on the site of an atom, with the host changing"], "method": "Plane-wave PAW DFT in our DFT code, on a free-standing monolayer that repeats only in its plane, with no symmetry and no vibrations. r²SCAN+rVV10 made 77 rough relaxations in a cell of 24 sites at one k-point, from different sites, remade bonds, random moves and net spins, and from the lowest neutral shapes among 120 relaxations in a learned potential. The search had no starts from the learned potential PET-MAD. In 3,051 other cases its starts gave a neutral form over 0.1 eV (4% of a typical gap) below the other first starts' in 1.0%, and such a form of another defect in 2.4%. That test covered only neutral states. r²SCAN+rVV10 relaxed the lowest few at each charge in the main cell of 72 sites at Γ, and HSE06, which has no dispersion here, relaxed the lowest few of those, and each charge's shape at the next. r²SCAN+rVV10 also tried HSE06's lowest. rev-vdW-DF2 relaxed only r²SCAN+rVV10's lowest, or failing that HSE06's. Each of these three functionals has its own lattice, which is held. Forces were brought under 0.025 eV/Å. The charges from −2 to +2 were tried. The screened hybrid is a single point on HSE06's structure. It is r²SCAN with a share of exact exchange that follows the sheet's calculated screening, from 7% at short range to 100% at long range. Spin–orbit coupling is only in the values that name it, which are single points with any moment along the normal. Each listed charge's lowest state in the main cell was tested by our DFT code's search for lower electronic states. A charged cell is corrected to a lone defect by our own form of the dielectric-slab correction (after Komsa and others, Phys. Rev. X 4, 031044), with r²SCAN+rVV10's static polarisabilities and the far atoms' potentials. The large cell has 162 sites.", "lab_check_and_known_error": "This kind missed its lab check for levels, sites and ionisation energies, and passed it for the type of doping. The levels were measured by tunnelling in Mo and W dichalcogenides on substrates, while these sheets are free, and are themselves uncertain by 0.1 to 0.35 eV. With spin–orbit shifts added, HSE06's one-electron levels missed 21 measured depths by 0.30 eV on average (14% of the gap, against a mark of 10%), mostly by being shallower, and ordered 87% of clearly different pairs rightly. Its charge transition levels missed 12 by 0.29 eV (15%), the screened hybrid's by 0.27 (14%), and both ordered only 55% rightly. HSE06 had the measured type of doping in 24 of 26 cases, and the site, shape or spin in 10 of 14, some of them measured on thicker crystals, and two hosts' ionisation energies missed by 3% on average. Before doubtful measurements were set aside those were 25 of 29, 10 of 15 and, for three hosts, 6%. No formation energy was checked against a measurement. In r²SCAN+rVV10, and mostly in Mo and W dichalcogenides, a cell about twice as large moved formation energies and levels by 0.02 eV on average (under 1% of the mean energy or gap), though a shallow carrier's can move by 0.2. In that functional VASP repeated 49 formation energies to 0.02 eV on average (0.7% of their mean size), and 99 levels to under 0.01 eV (0.3% of the gap). In 59 cases from across this kind, a search with three times the starts found an HSE06 state that was over 0.1 eV lower (4% of a typical gap) at 10 of 195 charges, by up to 0.85 eV, though at none in a Mo or W dichalcogenide.", "definitions": "A defect counts as named while its guests stay near their sites and no other atom leaves its own by most of a bond. Other defects of the same atoms, such as swaps, weren't searched in full. Charge transition levels are thermodynamic, between the lowest shapes and spins found at each charge, and include the weakly screened energy of charging a sheet in vacuum. Of the band gaps, only the screened hybrid's and G₀W₀'s have that energy too, so a level just beyond another method's edge (a negative depth) can be inside a free sheet's gap. The screened hybrid's depths can be a few tenths of an eV too large, as its gap is mostly wider than G₀W₀'s and lacks spin–orbit coupling. A substrate or a dielectric would narrow the gap, and make donors and acceptors shallower. A carrier spreads over the cell if its mean weight on the outer half of the atoms is over 60% of that on all. A charge that is only such a carrier isn't counted, and a method that doesn't hold a charge has no value for its levels. A defect that is positive at mid-gap acts as a donor, and one that is negative as an acceptor, while a neutral one may still be a deep trap. There two charges are given where a level lies within 0.1 eV, and a neutral defect's spread carrier counts as given up. The screening length is 2π times the in-plane polarisability. One-electron levels are Kohn–Sham eigenvalues above that method's valence band, aligned by the far atoms with no charge correction. They're among the ten bands on either side of the last filled one, less those that spread over the cell. Without spin or spin–orbit coupling each holds two electrons. HSE06's solid reservoirs have r²SCAN+rVV10's cells, which are scaled to its own minimum unless they hold layers, chains or molecules. In a limit that is rich in one of the host's elements, the monolayer sets the other's, and no further compound is considered. A method in which the monolayer is unstable against its elements has no such limits. Heights count from the bent sheet, and nearest atoms are in Å from the defect's middle, with z along the normal. Moments are Hirshfeld's. A small v is a vacancy.", "notes": ["At the charge +2, r²SCAN+rVV10 didn't hold a further hole at the defect.", "At the charge +1, r²SCAN+rVV10 didn't hold a further hole at the defect.", "In r²SCAN+rVV10 the level to the charge -1 lies well inside the conduction band, and isn't listed.", "In r²SCAN+rVV10 the level to the charge -2 lies well inside the conduction band, and isn't listed."], "host_values": {"lattice_constants_Å": {"HSE06": [4.08], "r²SCAN+rVV10": [4.071], "rev-vdW-DF2": [4.098]}, "bonds_in_HSE06_Å": {"Sb–Sb": [2.85]}, "band_gap_eV": {"HSE06": 1.8, "screened hybrid": 2.53, "r²SCAN+rVV10": 1.5, "rev-vdW-DF2": 1.22, "r²SCAN+rVV10 with spin–orbit coupling": 1.23, "G₀W₀ from r²SCAN, on HSE06's structure": 2.48}, "valence_band_from_the_vacuum_eV": {"HSE06": -5.24, "screened hybrid": -5.63, "r²SCAN+rVV10": -5.07, "rev-vdW-DF2": -4.96, "r²SCAN+rVV10 with spin–orbit coupling": -4.8}, "static_screening_length_in_r²SCAN+rVV10_Å": 31.1}, "formation_energy_when_neutral_eV": {"from solid Bi (R-3m) and solid Sb (R-3m)": {"HSE06": 0.06, "r²SCAN+rVV10": 0.06, "rev-vdW-DF2": 0.05, "r²SCAN+rVV10 in the large cell": 0.06}, "with Sb from the monolayer itself": {"HSE06": 0.11, "r²SCAN+rVV10": 0.25, "rev-vdW-DF2": 0.25}}, "charge_with_the_Fermi_level_at_mid_gap": {"HSE06": "0", "screened hybrid": "0", "r²SCAN+rVV10": "0", "rev-vdW-DF2": "0"}, "charges_stable_within_the_gap": {"HSE06": [0], "screened hybrid": [0]}, "charge_transition_levels": [], "agreement_of_the_methods": "HSE06, r²SCAN+rVV10 and rev-vdW-DF2 all put the formation energy from the elements within 0.15 eV of zero. HSE06, screened hybrid, r²SCAN+rVV10 and rev-vdW-DF2 agree on its charge at mid-gap.", "states": [{"charge": 0, "method": "HSE06", "net_spin_μB": 0, "structure": "One Bi lies 0.07 Å outwards from a site of Sb, with 3 Sb at 2.93 Å.", "Bader_charges_e": ["Bi +0.14"], "one_electron_levels_in_the_gap_eV": {"HSE06": [], "r²SCAN+rVV10 with spin–orbit coupling": []}, "nearest_atoms": ["Bi 0.00 0.00 0.80", "Sb -2.08 -1.19 -0.88", "Sb 2.07 -1.20 -0.89", "Sb -0.01 2.40 -0.88", "Sb -2.04 3.54 0.75", "Sb 2.04 -3.54 0.73", "Sb 4.09 0.00 0.72", "Sb -4.09 0.00 0.74", "Sb 2.04 3.54 0.73", "Sb -2.05 -3.54 0.73"]}], "lowest_neutral_shapes_of_the_search": [{"method": "r²SCAN+rVV10, roughly, in the small cell", "above_the_lowest_eV": 0.0, "net_spin_μB": 0, "structure": "One Bi lies 0.07 Å outwards from a site of Sb, with 3 Sb at 2.93 Å."}, {"method": "r²SCAN+rVV10, roughly, in the small cell", "above_the_lowest_eV": 1.23, "net_spin_μB": 0, "structure": "One Sb lies 0.40 Å outwards and 1.12 Å sideways from a site of Sb, with 1 Bi at 2.86 Å and 2 Sb at 2.90 and 2.97 Å. From it, that site's other neighbours are 1 Sb at 4.45 Å. One Bi lies 0.44 Å outwards and 1.06 Å sideways from a site of Sb, with 3 Sb at 2.86, 2.98 and 3.06 Å. From it, that site's other neighbours are 1 Sb at 4.39 Å. Those two sites are 2.85 Å apart. The sheet bends by 0.3 Å across the cell."}, {"method": "r²SCAN+rVV10, roughly, in the small cell", "above_the_lowest_eV": 1.35, "net_spin_μB": 0, "structure": "One Sb lies 0.49 Å outwards and 1.11 Å sideways from a site of Sb, with 2 Sb at 2.78 and 2.98 Å and 1 Bi at 2.99 Å. From it, that site's other neighbours are 1 Sb at 4.32 Å. One Bi lies 0.38 Å inwards and 0.16 Å sideways from a site of Sb, with 3 Sb at 2.92, 2.95 and 2.99 Å. Those two sites are 2.85 Å apart. Of the host's atoms, these have drawn together: Sb–Sb from 4.07 to 3.00 Å. Of the host's atoms, these have drawn apart: Sb–Sb from 2.86 to 4.30 Å. The sheet bends by 0.4 Å across the cell."}], "run_times": ["r²SCAN+rVV10 single point in our DFT code (24 atoms): 11 s on 4 vCPUs (AMD EPYC).", "r²SCAN+rVV10 rough relaxations of the search, up to eight in turn, in our DFT code, 17 runs (24 atoms): 35 to 1,356 s each on 4 vCPUs (AMD EPYC 9755).", "relaxations with a learned potential, and not DFT (24 atoms): 4 s on one shared H100.", "r²SCAN+rVV10 single point in our DFT code, 3 runs (72 atoms): 31 to 113 s each on 16 vCPUs (AMD EPYC, AMD EPYC 9755).", "r²SCAN+rVV10 relaxation in our DFT code, 14 runs (72 atoms): 114 to 903 s each on 16 vCPUs (AMD EPYC 9755).", "HSE06 single point in our DFT code (72 atoms): 15 s on one H200.", "HSE06 relaxation in our DFT code (72 atoms): 15 s on one H100.", "HSE06 search for a lower electronic state in our DFT code (72 atoms): 30 s on one H100.", "r²SCAN+rVV10 search for a lower electronic state in our DFT code (72 atoms): 275 s on 16 vCPUs (AMD EPYC 9755).", "screened hybrid single point in our DFT code (72 atoms): 30 s on one H200.", "screened hybrid single point with a search for a lower electronic state in our DFT code (72 atoms): 40 s on one H100.", "rev-vdW-DF2 single point in our DFT code (72 atoms): 29 s on 16 vCPUs (AMD EPYC).", "rev-vdW-DF2 relaxation with a search for a lower electronic state in our DFT code (72 atoms): 89 s on 16 vCPUs (AMD EPYC 9755).", "r²SCAN+rVV10 spin–orbit single point in our DFT code (72 atoms): 15 s on one H200.", "r²SCAN+rVV10 spin–orbit single point with a search for a lower electronic state in our DFT code (72 atoms): 12 s on one H100.", "r²SCAN+rVV10 single point in our DFT code (162 atoms): 12 s on one H200.", "r²SCAN+rVV10 relaxation in our DFT code (162 atoms): 24 s on one H100."]}